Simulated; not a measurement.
{"formula": "CoSb2S2O4F12", "space_group": "P-1", "property": "surface energy and band edges", "of": {"face": "(0 1 0)", "termination": "F, with F at 0.34 Å and S at 0.78 Å beneath it as cut"}, "method": {"name": "r²SCAN+U+rVV10 (U = 2.3 eV on Co) on a slab, with HSE06 for the band edges that are marked so", "program": "dft", "known_error": "Magnets with a gap are untested, and on ten faces of other crystals ionisation energies were on average 0.8 eV too low in r²SCAN and 0.4 eV off in HSE06, and up to 1.7 and 1.1 too low. No slab in those tests had a U."}, "notes": ["The slab was started in the crystal's magnetic order, and no other was tried at the face.", "The band edges are the crystal's own, and leave out the face's states in the gap.", "Layers, chains or molecules can stay where the learned potential left them, with forces under the limit, so the outer atoms' moves are unsure.", "The moments are sizes, for each element's outermost atoms, however deep those lie. Each is within a sphere whose radius is about 0.4 of its atom's shortest bond, so a change in that bond at the face changes the value by that alone.", "The cut breaks no bond between nearest neighbours.", "In the slab's middle, the orbitals that have a U started from the crystal's own filling. Near its faces they went on from a thinner slab's, which had started from that too. The free atoms were slightly shaken. The outer ions' other fillings weren't searched, and one may lie lower.", "The slab is bare and stoichiometric. A learned potential (PET-OMat) chose its cut and starting positions, from which r²SCAN+U+rVV10 relaxed it, with its middle held. A reconstruction may have been missed.", "The values leave out spin–orbit coupling.", "The remaining notes are on the crystal's structure and ground state.", "In our tests on five chlorides and bromides, the gap in r²SCAN with a U was up to 1.5 eV too narrow. We have tested no fluoride, whose gap may be several eV too narrow.", "r²SCAN+U+rVV10 can choose the wrong magnetic order, or give one to a crystal that really has none."], "caution": "Some of these results are doubtful; see the notes after them.", "values": {"surface_energy_J_per_m2": 0.15, "ionisation_energy_eV": 8.42, "electron_affinity_eV": 5.02, "ionisation_energy_hse06_eV": 8.87, "electron_affinity_hse06_eV": 4.49, "gap_at_face_eV": 3.21, "empty_surface_states_below_conduction_bottom_eV": 0.2, "tensile_surface_stress_averaged_over_directions_N_per_m": 0.2, "outer_atoms_move_out_from_slab_middle_A": {"F": -0.09}, "moment_within_spheres_of_topmost_atoms_μB": {"Co": 2.65}, "their_moment_within_spheres_in_the_crystal_μB": {"Co": 2.65}}, "structure": {"cell": {"a": 4.913, "b": 7.674, "c": 8.28, "alpha": 97.97, "beta": 90.69, "gamma": 97.92}, "sites": [["Co", "1a", 0, 0, 0], ["Sb", "2i", 0.4656, 0.7628, 0.2372], ["S", "2i", -0.0267, 0.6782, 0.7018], ["O", "2i", 0.1055, 0.7928, 0.8458], ["O", "2i", 0.2958, 0.2891, 0.342], ["F", "2i", 0.1957, 0.9132, 0.1896], ["F", "2i", 0.2639, 0.7022, 0.417], ["F", "2i", 0.2575, 0.5743, 0.1], ["F", "2i", 0.2641, 0.3805, 0.734], ["F", "2i", 0.3274, 0.0396, 0.6395], ["F", "2i", 0.3522, 0.1632, 0.9553]], "relaxed_in": "r²SCAN+U+rVV10 (U = 2.3 eV on Co)", "starting_structure": "a measured one from the Crystallography Open Database", "slab": {"atoms": 63, "thickness_A": 22.6, "surface_cell": {"a": 4.91, "b": 8.28, "gamma": 89.3}}}, "ground_state": {"method": "r²SCAN+U+rVV10", "program": "dft", "energy_above_hull_meV_per_atom": 20, "magnetic_order": "ferromagnetic", "kind_of_order_is_decided_in_this_method": false}, "notes_on_the_results": {"notes": ["In HSE06 the crystal and the slab may have their open shells in different states, so its band edges are less sure.", "The remaining notes are on the crystal's structure and ground state.", "Its volume ends 7% smaller than in the measured structure from which it began. The calculation leaves out thermal and zero-point expansion.", "The magnetic order is undecided, since the lowest states are too close to rank with confidence."]}, "run_times": {"this_property": ["The learned potential PET-OMat, first guess at the structure, which DFT may not use (21 atoms): 11 s on 4 vCPUs (Intel Xeon).", "The learned potential PET-OMat, screening and relaxations of candidate slabs, 4 runs: from 2.5 min (at most 96 atoms, 1 face) to 7.8 min (at most 200 atoms, 1 face) on 16 vCPUs, summing to 19 min.", "r²SCAN+U+rVV10 relaxation in a fixed cell, 9 runs (spin-polarised): from 41 s (21 atoms, 45 k-points, 7 steps) to 4.9 min (63 atoms, 8 k-points, cell with vacuum, 14 steps) on 16 vCPUs (AMD EPYC), summing to 20 min.", "r²SCAN+U+rVV10 single point, 11 runs (spin-polarised): from 14 s (21 atoms, 45 k-points) to 99 s (63 atoms, 15 k-points, cell with vacuum) on 16 vCPUs (AMD EPYC), summing to 9.6 min.", "r²SCAN+U+rVV10 single point with band energies, 5 runs (spin-polarised): from 13 s (21 atoms, 20 k-points, bands at 1 k-point) to 3.3 min (63 atoms, 15 k-points, bands at 29 k-points, cell with vacuum) on 16 vCPUs (AMD EPYC), summing to 9.5 min.", "HSE06 single point with band energies (21 atoms, 20 k-points, bands at 5 k-points, spin-polarised): 91 s on 16 vCPUs (AMD EPYC).", "HSE06 single point, 2 runs (42 atoms, 6 k-points, spin-polarised, cell with vacuum): 29 to 50 min each on 16 vCPUs (AMD EPYC).", "Together these used 37 vCPU-hours.", "These runs were for 3 cuts of its faces together."]}}